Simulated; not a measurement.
{"formula": "La2Ti3O9", "space_group": "C2/m", "property": "Seebeck coefficient against doping and temperature", "of": {"carriers": "holes"}, "method": {"name": "Boltzmann equation at a constant relaxation time, on HSE06's bands with spin–orbit coupling, as our own script fitted them to its levels and r²SCAN's", "program": "The DFT code and BoltzTraP2 26.3.1", "known_error": "In our only tests with gaps over 1 eV in r²SCAN, on three oxides and TiCoSb, whose gaps reach 2.2 eV, it fell short of all 14 measured coefficients, typically by a third."}, "notes": ["BoltzTraP2 interpolated the bands from 373 k-points that symmetry leaves distinct, and misses further points near the edges by about 3 meV.", "Each mass is that of one parabolic band with as many holes and the same conductivity or Seebeck coefficient.", "The values without an axis are for grains of all orientations side by side. In so low a symmetry the axes are the conductivity's principal ones, which are found anew at each doping and temperature.", "While one sign of carrier conducts, the coefficient depends on how the relaxation time changes with energy, and not on its length. The second set of values has scattering in proportion to the density of states, which in doped crystals missed measurements by more, nearly always falling short, and sometimes had the wrong sign.", "Doping only moves the Fermi level in the static crystal's bands, which is crude at 10²¹ per cm³. Phonon drag and polarons are left out, and whether the crystal can be so doped or so heated isn't calculated.", "The remaining notes are on the crystal's structure and ground state.", "The gap in r²SCAN is typically 20 to 30% too narrow, by our tests."], "caution": "Some of these results are doubtful; see the notes after them.", "values": {"net_doping_per_cm3": [1e+18, 1e+19, 1e+20, 1e+21], "seebeck_coefficient_microvolt_per_K": {"300 K": [714, 516, 318, 127], "600 K": [778, 580, 381, 185], "900 K": [816, 617, 419, 222]}, "seebeck_coefficient_with_scattering_by_density_of_states_microvolt_per_K": {"300 K": [664, 467, 277, 106], "600 K": [745, 547, 349, 155], "900 K": [784, 586, 387, 191]}, "seebeck_coefficient_by_axis_microvolt_per_K": {"best conducting": {"300 K": [703, 505, 307, 115], "600 K": [763, 565, 367, 171], "900 K": [799, 600, 402, 205]}, "second": {"300 K": [721, 523, 325, 133], "600 K": [795, 596, 398, 203], "900 K": [838, 640, 442, 246]}, "third": {"300 K": [724, 526, 329, 139], "600 K": [781, 582, 384, 185], "900 K": [813, 614, 416, 217]}}, "conductivity_over_relaxation_time_1e18_per_ohm_m_s": {"300 K": [0.015, 0.15, 1.5, 14], "600 K": [0.012, 0.12, 1.2, 12], "900 K": [0.01, 0.1, 1.0, 9.8]}, "conductivity_over_relaxation_time_by_axis_1e18_per_ohm_m_s": {"best conducting": {"300 K": [0.02, 0.2, 2.0, 17], "600 K": [0.015, 0.15, 1.5, 14], "900 K": [0.012, 0.12, 1.2, 11]}, "second": {"300 K": [0.013, 0.13, 1.3, 12], "600 K": [0.011, 0.11, 1.1, 11], "900 K": [0.01, 0.1, 1.0, 9.9]}, "third": {"300 K": [0.012, 0.12, 1.2, 12], "600 K": [0.011, 0.11, 1.1, 10], "900 K": [0.0092, 0.092, 0.92, 8.6]}}, "fermi_level_below_the_valence_band_top_eV": {"300 K": [-0.15, -0.09, -0.03, 0.05], "600 K": [-0.35, -0.23, -0.11, 0.02], "900 K": [-0.58, -0.4, -0.22, -0.03]}, "conductivity_mass_in_electron_masses": {"300 K": [1.9, 1.9, 1.9, 2.1], "600 K": [2.3, 2.3, 2.3, 2.4], "900 K": [2.7, 2.7, 2.7, 2.9]}, "seebeck_mass_in_electron_masses": {"300 K": [5.5, 5.5, 5.5, 4.8], "600 K": [4.5, 4.5, 4.5, 4.2], "900 K": [4.0, 4.0, 4.0, 3.9]}, "highest_power_factor_over_relaxation_time_1e10_W_per_m_K2_s": {"300 K": 24, "600 K": 40, "900 K": 48}, "doping_at_that_power_factor_per_cm3": {"300 K": 6e+20, "600 K": 1e+21, "900 K": 1e+21}, "seebeck_coefficient_at_that_power_factor_microvolt_per_K": {"300 K": 173, "600 K": 185, "900 K": 222}, "gap_of_these_bands_eV": 3.55}, "structure": {"cell": {"a": 16.408, "b": 5.463, "c": 9.528, "beta": 125}, "sites": [["La", "2a", 0, 0, 0], ["La", "2d", 0, 0.5, 0.5], ["La", "4i", 0.1683, 0, 0.5017], ["Ti", "4i", 0.0907, 0, 0.76], ["Ti", "4i", 0.2477, 0, 0.2323], ["Ti", "4i", 0.4182, 0, 0.7553], ["O", "2b", 0, 0.5, 0], ["O", "2c", 0, 0, 0.5], ["O", "4i", 0.1543, 0, 0.9972], ["O", "4i", 0.3293, 0, 0.5001], ["O", "8j", 0.0083, 0.242, 0.2669], ["O", "8j", 0.1591, 0.2511, 0.7263], ["O", "8j", 0.1665, 0.2397, 0.2588]], "relaxed_in": "r²SCAN", "starting_structure": "a calculated one from the Materials Project"}, "ground_state": {"method": "r²SCAN", "program": "dft", "energy_above_hull_meV_per_atom": 31, "magnetic_order": "none"}, "notes_on_the_results": {"notes": ["The bands are r²SCAN's, corrected by a fit to HSE06's own levels at 36 k-points. Near the edges the fit misses a point that is left out of it by about 4 meV, on average.", "The bands have a gap of 3.55 eV, against a gap of 2.48 eV in r²SCAN with spin–orbit coupling. HSE06 places f bands only roughly, so these results would be unreliable if the narrow f bands of La lay near a band edge, which this calculation doesn't tell.", "Within 0.3 eV of their top, the valence bands have maxima at the zone-boundary point k = (1, 0, 0) (one valley), at the zone-boundary point k = (1, 0, 0) (one valley, 0.03 eV lower), at the zone-boundary point k = (1, 0, 0) (one valley, 0.10 eV lower), at Γ (one valley, 0.10 eV lower) and further off at other points. Here k is in the reciprocal axes of the conventional cell. Valleys with a barrier of under 15 meV between them count as one.", "The highest power factor is sought among the dopings of 10¹⁷ to 10²¹ per cm³ that give the coefficient the carriers' own sign, and leave the Fermi level within 0.5 eV of the gap. At 600 and 900 K it is still rising at one of those limits."]}, "run_times": {"this_property": ["r²SCAN+SOC single point with band energies, 10 runs (28 atoms, 36 k-points): from 25 s (bands at 6 k-points) to 79 s (bands at 63 k-points) on 16 vCPUs (AMD EPYC), summing to 8.9 min.", "Gaussian-process model of a hybrid's correction to the bands, 3 runs: 3 to 4 s each on 4 vCPUs (Intel Xeon), summing to 10 s.", "HSE06+SOC single point with band energies, 4 runs (28 atoms, 12 k-points, light settings): from 81 s (bands at 6 k-points) to 1.8 min (bands at 9 k-points) on 32 vCPUs (AMD EPYC), summing to 6.1 min.", "BoltzTraP2, band interpolation and Boltzmann transport (28 atoms, 25 bands, 373 irreducible k-points): 7 s on 4 vCPUs (Intel Xeon).", "BoltzTraP2, band interpolation and search for valleys (28 atoms, 25 bands, 373 irreducible k-points): 4 s on 4 vCPUs (Intel Xeon).", "Together these used 5.7 vCPU-hours."]}}